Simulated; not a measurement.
{"material": "amorphous SiO₂/largely crystalline HfO₂ with an oxide layer of 50% B and 50% La", "family": "dipole layers between amorphous silica and largely crystalline hafnia", "design": {"dopant": "B", "codopant": "La", "share": 50}, "added_cations_1e14_per_cm2": {"B": 3.63, "La": 3.63}, "method": "Learned potentials made this structure. NEP89 quenched the two films, and PET-MAD relaxed them, and then, with every mass set to 25 u, melted the middle of the stack at 5000 K, held it at 3200 K for 4.5 ps, cooled it to 1400 K in 9 ps and then to 100 K, and relaxed it. r²SCAN at 500 eV (PAW, Γ point, dipole correction) then relaxed it for up to 12 steps, towards 0.12 eV/Å. Atoms tagged 0 stayed where the potentials put them, and those tagged 2 moved as one body. The undoped stacks' and crystalline oxides' values were calculated beforehand in the DFT code, with the same PAW files. A threshold shift is the vacuum step of a blank, which is the same stack with a layer of HfO₂, less this stack's.", "check_against_measurements": "This method missed its check: for six elements, differences between mean shifts were 0.32 V off, where 0.25 was allowed and predicting no change gives 0.44. That supports a large change's direction, and not its size. The other quantities are unchecked.", "limits": "There is no silicon channel, gate metal or fixed charge, and the layer was put at the interface by hand. The potentials have no explicit long-range electrostatics. PET-MAD's energies favour large dipoles more than r²SCAN's do, so it probably exaggerates differences between layers. The slab's free faces can set its gap. The melt's height is fixed by an assumed volume for each oxide, which the added thickness mostly repeats.", "note": "This is one small glass. Its step scatters from glass to glass by 0.6 to 1.2 V, depending on the layer, so only the mean of many is a prediction. A state's shares are as the DFT code divides it among the atoms, and another division would give other shares.", "zero_of_the_shifts": "The blank only adds HfO₂ to HfO₂, which should shift nothing, yet its vacuum step lies 0.26 ± 0.05 V from that of the stack with no layer, for an unknown cause. So the zero of these shifts is unsure by about that much, and those from the blank were mostly more negative than the measured ones.", "threshold_shift_of_all_cells_V": {"mean": -0.439, "standard_error": 0.071, "cells": 127, "mean_from_the_stack_with_no_layer": -0.179}, "r2SCAN": {"vacuum_step_hafnia_less_silica_eV": -0.508, "slab_gap_eV": 4.54, "highest_filled_state_shares": {"O": 0.95, "Si": 0.0, "Hf": 0.04, "La": 0.0, "B": 0.0}, "lowest_empty_state_shares": {"O": 0.4, "Si": 0.0, "Hf": 0.6, "La": 0.01, "B": 0.0}, "threshold_shift_V": -1.321, "largest_force_left_eV_per_angstrom": 0.084, "dopants": {"B": {"effective_coordination_number": 3.46, "oxygen_bond_angstrom": 1.423, "share_of_its_oxygens_on_Si": 0.0, "share_of_its_oxygens_on_Hf": 1.0}, "La": {"effective_coordination_number": 5.18, "oxygen_bond_angstrom": 2.433, "share_of_its_oxygens_on_Si": 0.52, "share_of_its_oxygens_on_Hf": 0.67}}, "Si_O_Si_bridges": 41, "oxygens_on_one_Si": 14, "O_O_bonds": 0}, "structure_from_the_learned_potentials": {"cell_angstrom": [10.5, 10.5, 29.0], "elements": "O O Si O O Si O O O O Si Si O Si O O Si Si Si O Si O O O Si Si O O O O Si Si O O O O Si O O O O O Si O Si Si O Si O O O O Si O O O O O O O O Si O Si Si Si O O Si O O O O O Hf O O O O O O Hf Hf Hf Hf O Hf Hf O O O O O O O Hf O Hf O O O O O O Hf O Hf Hf O O Hf O Hf O O O O O Hf Hf Hf O O Hf O O O Hf O O O Hf Hf O O Hf O O O O Hf Hf O O La O O O O O B O B O La O O O La B O La O B", "tags": "10011100110111100111001010010100011010000001010000110001011001111111010121122121211112211111222221211221122211222122111111112222111221221211222211111111111111111111", "positions_angstrom": [[3.507, 8.03, 12.496], [4.109, 6.675, 7.379], [1.584, 4.051, 7.902], [9.542, 5.473, 13.833], [7.66, 6.274, 10.7], [1.287, 5.762, 10.575], [2.352, 7.379, 5.625], [8.678, 5.124, 7.519], [3.436, 1.585, 10.475], [8.772, 3.321, 9.595], [1.629, 8.667, 6.346], [9.964, 4.464, 12.589], [10.415, 5.445, 11.374], [2.271, 8.277, 9.426], [4.732, 0.937, 12.788], [1.655, 8.47, 7.972], [7.398, 9.168, 8.435], [6.747, 0.009, 10.873], [7.84, 3.039, 10.894], [3.618, 3.364, 12.335], [3.836, 0.393, 6.204], [2.869, 3.189, 7.434], [1.507, 6.083, 14.371], [0.127, 3.354, 7.738], [3.794, 6.933, 11.39], [7.943, 5.652, 6.155], [7.91, 9.407, 5.335], [10.336, 6.761, 16.369], [6.96, 10.434, 7.515], [5.365, 10.472, 10.01], [5.672, 6.67, 7.798], [6.789, 10.482, 5.894], [5.194, 10.15, 5.654], [2.719, 9.788, 9.817], [6.766, 9.77, 12.325], [5.534, 3.272, 6.56], [0.13, 5.709, 15.152], [0.074, 8.82, 5.858], [6.182, 8.06, 8.494], [6.534, 6.389, 6.467], [7.602, 4.289, 5.282], [2.514, 9.981, 5.952], [3.943, 3.288, 6.204], [7.392, 1.491, 11.056], [9.007, 8.393, 6.061], [9.325, 9.588, 14.497], [3.984, 0.674, 7.809], [2.973, 6.073, 6.373], [8.116, 2.613, 7.185], [3.692, 1.853, 5.45], [1.605, 4.622, 9.47], [1.12, 7.354, 10.173], [9.042, 3.619, 8.033], [3.614, 4.779, 5.55], [7.008, 1.477, 5.25], [5.188, 6.134, 11.351], [8.846, 6.849, 5.508], [2.569, 5.771, 11.641], [1.617, 6.263, 18.862], [8.65, 8.45, 7.659], [5.913, 5.393, 8.766], [3.882, 0.395, 9.46], [8.734, 3.507, 12.183], [1.314, 2.335, 13.944], [3.534, 1.794, 12.113], [6.325, 5.458, 10.372], [0.802, 3.609, 12.939], [6.481, 3.896, 10.804], [7.038, 2.917, 6.019], [7.771, 9.609, 9.943], [1.665, 5.462, 7.124], [9.955, 9.133, 13.054], [0.443, 5.974, 23.744], [8.612, 4.302, 17.845], [2.535, 4.328, 19.598], [8.083, 7.715, 21.735], [5.363, 0.72, 21.93], [6.431, 9.11, 19.784], [8.127, 2.463, 23.69], [2.817, 9.436, 15.666], [0.438, 2.474, 23.749], [6.907, 7.816, 16.056], [2.949, 7.701, 19.544], [10.295, 5.432, 17.975], [2.896, 4.691, 13.636], [0.436, 9.476, 23.75], [6.835, 4.214, 23.317], [7.715, 7.479, 19.668], [5.636, 0.272, 18.499], [3.311, 0.993, 17.931], [1.652, 9.291, 19.29], [6.686, 2.47, 19.524], [8.083, 4.212, 21.732], [8.127, 9.46, 23.696], [5.362, 4.22, 21.927], [1.585, 7.725, 23.321], [0.113, 0.722, 21.933], [2.31, 0.766, 19.685], [2.833, 7.731, 21.734], [3.93, 2.366, 20.152], [9.013, 9.454, 19.997], [8.083, 0.711, 21.737], [5.362, 7.723, 21.929], [6.751, 2.344, 14.651], [4.881, 2.375, 18.382], [0.11, 7.724, 21.934], [4.247, 2.47, 22.216], [6.834, 7.715, 23.32], [4.517, 8.599, 18.156], [6.552, 6.701, 14.2], [1.583, 0.724, 23.324], [8.132, 5.959, 23.69], [9.498, 2.469, 22.219], [0.516, 1.236, 18.682], [5.686, 2.468, 23.744], [2.879, 9.476, 23.695], [0.682, 3.773, 18.644], [4.551, 5.355, 14.325], [7.8, 4.157, 19.637], [6.235, 0.417, 14.047], [4.226, 10.11, 16.712], [8.41, 8.259, 14.83], [3.589, 7.41, 9.835], [7.565, 0.471, 19.547], [2.834, 4.222, 21.731], [2.884, 5.975, 23.685], [2.881, 2.478, 23.693], [9.5, 5.968, 22.218], [9.444, 2.606, 20.027], [1.426, 2.525, 20.339], [3.826, 5.983, 20.139], [9.496, 9.471, 22.222], [6.832, 0.715, 23.322], [6.697, 5.812, 19.643], [5.69, 5.968, 23.741], [4.251, 5.971, 22.213], [5.557, 6.381, 16.239], [0.112, 4.219, 21.933], [9.323, 6.01, 19.847], [6.195, 2.98, 16.866], [1.588, 4.222, 23.319], [4.246, 9.472, 22.22], [5.685, 9.468, 23.748], [2.833, 0.729, 21.738], [8.915, 2.426, 16.157], [8.442, 0.656, 17.813], [3.696, 3.921, 18.117], [8.238, 0.299, 14.54], [4.078, 9.61, 20.14], [2.12, 1.249, 12.931], [5.18, 9.507, 19.181], [8.023, 7.873, 17.722], [5.913, 2.321, 15.739], [0.034, 9.678, 15.546], [10.251, 9.554, 17.867], [4.954, 1.299, 15.677], [2.432, 3.15, 14.78], [0.0, 4.35, 16.028], [1.83, 9.114, 13.741], [5.524, 6.087, 14.898], [0.074, 1.742, 14.698], [8.073, 7.536, 12.5], [5.839, 9.433, 15.483], [0.298, 2.503, 19.412]]}, "structure_after_r2SCAN": {"cell_angstrom": [10.5, 10.5, 29.0], "elements": "O O Si O O Si O O O O Si Si O Si O O Si Si Si O Si O O O Si Si O O O O Si Si O O O O Si O O O O O Si O Si Si O Si O O O O Si O O O O O O O O Si O Si Si Si O O Si O O O O O Hf O O O O O O Hf Hf Hf Hf O Hf Hf O O O O O O O Hf O Hf O O O O O O Hf O Hf Hf O O Hf O Hf O O O O O Hf Hf Hf O O Hf O O O Hf O O O Hf Hf O O Hf O O O O Hf Hf O O La O O O O O B O B O La O O O La B O La O B", "tags": "10011100110111100111001010010100011010000001010000110001011001111111010121122121211112211111222221211221122211222122111111112222111221221211222211111111111111111111", "positions_angstrom": [[3.642, 8.084, 12.379], [4.109, 6.675, 7.379], [1.584, 4.051, 7.902], [9.614, 5.562, 13.687], [7.755, 6.2, 10.572], [1.362, 5.778, 10.534], [2.352, 7.379, 5.625], [8.678, 5.124, 7.519], [3.464, 1.637, 10.382], [8.787, 3.308, 9.586], [1.629, 8.667, 6.346], [10.028, 4.494, 12.5], [10.468, 5.451, 11.27], [2.318, 8.291, 9.406], [4.824, 1.026, 12.637], [1.655, 8.47, 7.972], [7.398, 9.168, 8.435], [6.767, 0.022, 10.836], [7.873, 3.036, 10.898], [3.672, 3.441, 12.207], [3.836, 0.393, 6.204], [2.869, 3.189, 7.434], [1.593, 6.184, 14.195], [0.127, 3.354, 7.738], [3.886, 6.956, 11.309], [7.943, 5.652, 6.155], [7.91, 9.407, 5.335], [10.376, 6.87, 16.172], [6.96, 10.434, 7.515], [5.404, 10.491, 9.954], [5.672, 6.67, 7.798], [6.789, 10.482, 5.894], [5.194, 10.15, 5.654], [2.762, 9.793, 9.817], [6.762, 9.741, 12.252], [5.534, 3.272, 6.56], [0.213, 5.82, 14.974], [0.074, 8.82, 5.858], [6.182, 8.06, 8.494], [6.534, 6.389, 6.467], [7.602, 4.289, 5.282], [2.514, 9.981, 5.952], [3.943, 3.288, 6.204], [7.441, 1.483, 11.057], [9.007, 8.393, 6.061], [9.383, 9.666, 14.219], [3.984, 0.674, 7.809], [2.973, 6.073, 6.373], [8.116, 2.613, 7.185], [3.692, 1.853, 5.45], [1.672, 4.619, 9.453], [1.179, 7.377, 10.165], [9.042, 3.619, 8.033], [3.614, 4.779, 5.55], [7.008, 1.477, 5.25], [5.286, 6.176, 11.296], [8.846, 6.849, 5.508], [2.655, 5.81, 11.573], [1.603, 6.266, 18.589], [8.65, 8.45, 7.659], [5.913, 5.393, 8.766], [3.911, 0.407, 9.441], [8.796, 3.516, 12.156], [1.396, 2.378, 13.837], [3.598, 1.87, 12.011], [6.383, 5.428, 10.339], [0.879, 3.659, 12.842], [6.506, 3.875, 10.803], [7.038, 2.917, 6.019], [7.805, 9.611, 9.927], [1.665, 5.462, 7.124], [9.982, 9.198, 12.77], [0.423, 5.97, 23.413], [8.624, 4.346, 17.559], [2.531, 4.298, 19.279], [8.063, 7.711, 21.404], [5.343, 0.716, 21.599], [6.415, 9.1, 19.491], [8.108, 2.459, 23.359], [2.875, 9.402, 15.406], [0.418, 2.47, 23.418], [6.975, 7.85, 15.81], [2.957, 7.688, 19.223], [10.311, 5.478, 17.744], [2.982, 4.728, 13.556], [0.416, 9.473, 23.419], [6.816, 4.211, 22.986], [7.694, 7.477, 19.375], [5.619, 0.27, 18.215], [3.284, 0.979, 17.61], [1.644, 9.278, 18.976], [6.657, 2.467, 19.215], [8.064, 4.208, 21.401], [8.108, 9.456, 23.365], [5.343, 4.216, 21.596], [1.566, 7.721, 22.99], [0.093, 0.718, 21.602], [2.286, 0.76, 19.355], [2.813, 7.727, 21.403], [3.911, 2.384, 19.804], [8.996, 9.46, 19.688], [8.063, 0.708, 21.406], [5.343, 7.719, 21.598], [6.817, 2.433, 14.456], [4.842, 2.376, 18.024], [0.091, 7.72, 21.603], [4.228, 2.466, 21.885], [6.814, 7.711, 22.989], [4.547, 8.586, 17.852], [6.69, 6.657, 14.033], [1.564, 0.721, 22.993], [8.113, 5.955, 23.359], [9.479, 2.465, 21.888], [0.505, 1.254, 18.329], [5.667, 2.464, 23.413], [2.859, 9.472, 23.364], [0.657, 3.782, 18.366], [4.681, 5.327, 14.166], [7.754, 4.155, 19.317], [6.315, 0.492, 13.904], [4.266, 10.107, 16.451], [8.464, 8.353, 14.583], [3.642, 7.412, 9.754], [7.538, 0.476, 19.24], [2.814, 4.219, 21.4], [2.864, 5.971, 23.354], [2.861, 2.474, 23.362], [9.481, 5.965, 21.887], [9.421, 2.591, 19.695], [1.401, 2.504, 20.038], [3.82, 5.967, 19.806], [9.477, 9.468, 21.891], [6.812, 0.711, 22.99], [6.677, 5.818, 19.328], [5.67, 5.964, 23.41], [4.231, 5.968, 21.882], [5.666, 6.386, 16.068], [0.093, 4.216, 21.602], [9.305, 6.021, 19.581], [6.223, 3.148, 16.644], [1.568, 4.218, 22.988], [4.226, 9.468, 21.889], [5.666, 9.464, 23.417], [2.814, 0.725, 21.407], [8.977, 2.473, 15.997], [8.405, 0.631, 17.499], [3.637, 3.901, 17.755], [8.324, 0.396, 14.284], [4.064, 9.612, 19.816], [2.198, 1.31, 12.811], [5.176, 9.503, 18.884], [8.101, 7.887, 17.453], [5.984, 2.44, 15.54], [0.106, 9.721, 15.247], [10.236, 9.517, 17.577], [5.049, 1.378, 15.545], [2.522, 3.18, 14.673], [0.114, 4.45, 15.824], [1.86, 9.108, 13.504], [5.655, 6.051, 14.741], [0.146, 1.802, 14.571], [8.116, 7.579, 12.299], [5.911, 9.481, 15.271], [0.282, 2.5, 19.101]]}, "run_times": ["melt and quench of 2 cells with the learned potential PET-MAD, 64 runs (164 atoms): 2,577 to 6,967 s each on 4 vCPUs (AMD EPYC, Intel Xeon).", "r²SCAN relaxation, 128 runs (164 atoms): 108 to 1,309 s each on 16 vCPUs (AMD EPYC, Intel Xeon).", "HSE06 single point, 4 runs (164 atoms): 462 to 639 s each on 16 vCPUs (AMD EPYC)."]}